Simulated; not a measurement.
{"formula": "C10H9NO2Se", "space_group": "P-1", "property": "orbital make-up of the electronic states", "method": {"name": "r²SCAN+rVV10, with Löwdin's projections of the states", "program": "our DFT code", "known_error": "In our tests on 61 crystals, our DFT code and VASP agreed within 0.05 eV on a centre and 1 point on a share nine times in ten, but another choice of orbitals often changes a share by 10 to 60% of itself, and typically moves a centre by 0.1 eV, or by 0.3 for an early metal's d and 0.7 for a metal's p."}, "notes": ["Our DFT code projects the states on free atoms' orbitals, made orthogonal by Löwdin's method, and our own script averages over energy, so counts and shares are approximate.", "A shell's centre is the mean energy of the middle 80% of its filled states, over all its element's atoms, and its marks are the means around their 10% and 90% points. Its count includes its share of the bonds, so a formally empty shell has one too.", "Energies are from the valence-band top, and states are counted down to −12 eV. A shell may have gaps between its marks, so its centre is a mean and needn't be a level. Weight in a distant band can pull a mark far out, and the centre too.", "The shares of the highest filled and the lowest empty state are means over any states that are degenerate with them. Those within 0.3 eV can differ, since a flatter band nearby can outweigh that state.", "The rest of the states lies in shells that aren't named, such as most elements' outer s, or in no orbital, as between the atoms.", "These states are calculated without spin–orbit coupling, which would split Se 4p.", "The remaining notes are on the crystal's structure and ground state.", "In a crystal of molecules, the gap in r²SCAN+rVV10 was typically 35 to 45% narrower than by G₀W₀ in our tests."], "caution": "Some of these results are doubtful; see the notes after them.", "values": {"filled_shells": {"C 2p": {"electrons_per_atom": 2.7, "centre_eV": -5.18, "lower_mark_eV": -9.2, "upper_mark_eV": -1.8}, "H 1s": {"electrons_per_atom": 0.7, "centre_eV": -5.61, "lower_mark_eV": -10.1, "upper_mark_eV": -3.3}, "O 2p": {"electrons_per_atom": 4.6, "centre_eV": -3.81, "lower_mark_eV": -7.3, "upper_mark_eV": -1.3}, "N 2p": {"electrons_per_atom": 3.2, "centre_eV": -5.22, "lower_mark_eV": -9.6, "upper_mark_eV": -1.5}, "Se 4p": {"electrons_per_atom": 3.6, "centre_eV": -3.02, "lower_mark_eV": -7.0, "upper_mark_eV": -0.2}}, "shares_within_0.3_eV_of_the_valence_band_top_percent": {"Se 4p": 56, "C 2p": 27, "O 2p": 9, "N 2p": 6, "the rest": 1}, "shares_within_0.3_eV_of_the_conduction_band_bottom_percent": {"C 2p": 72, "O 2p": 19, "Se 4p": 2, "N 2p": 2, "H 1s": 1, "the rest": 4}, "shares_of_the_highest_filled_state_percent": {"Se 4p": 60, "C 2p": 25, "O 2p": 8, "N 2p": 6, "the rest": 1}, "shares_of_the_lowest_empty_state_percent": {"C 2p": 73, "O 2p": 19, "N 2p": 2, "Se 4p": 1, "H 1s": 1, "the rest": 4}}, "structure": {"cell": {"a": 6.739, "b": 7.82, "c": 9.505, "alpha": 72.33, "beta": 74.75, "gamma": 71.13}, "sites": [["C", "2i", 0.017, 0.4549, 0.316], ["C", "2i", 0.043, 0.3257, 0.9182], ["C", "2i", 0.1188, 0.4408, 0.7844], ["C", "2i", 0.1112, 0.9787, 0.2802], ["C", "2i", 0.1677, 0.6849, 0.0505], ["C", "2i", 0.1711, 0.2128, 0.0332], ["C", "2i", 0.2282, 0.4651, 0.2815], ["C", "2i", 0.3061, 0.5793, 0.1495], ["C", "2i", 0.3366, 0.9381, 0.2997], ["C", "2i", 0.3935, 0.7847, 0.4365], ["H", "2i", 0.0369, 0.6366, 0.5798], ["H", "2i", 0.2828, 0.4476, 0.7612], ["H", "2i", 0.2952, 0.8207, 0.5398], ["H", "2i", 0.3349, 0.381, 0.3592], ["H", "2i", 0.3584, 0.0689, 0.3046], ["H", "2i", 0.3738, 0.6536, 0.4314], ["H", "2i", 0.4419, 0.9073, 0.196], ["H", "2i", 0.4697, 0.5869, 0.1226], ["H", "2i", 0.4394, 0.2357, 0.5606], ["O", "2i", 0.022, 0.0958, 0.6321], ["O", "2i", 0.3567, 0.2064, 0.0283], ["N", "2i", 0.0501, 0.1115, 0.1524], ["Se", "2i", 0.2332, 0.8522, 0.8657]], "relaxed_in": "r²SCAN+rVV10", "starting_structure": "a measured one from the Crystallography Open Database"}, "ground_state": {"method": "r²SCAN+rVV10", "program": "our DFT code", "energy_above_hull_meV_per_atom": 203, "magnetic_order": "none"}, "notes_on_the_results": {"notes": ["What a shell has below the lowest energy that is counted, as in the 2s bands of N, O and F, is left out, so its count can be short. That limit may run through a band here, so the marks and centres of H 1s may depend on it.", "The remaining notes are on the crystal's structure and ground state.", "Its volume ends 8% smaller than in the measured structure from which it began. The calculation leaves out thermal and zero-point expansion."]}, "run_times": {"this_property": ["Our DFT code, r²SCAN+rVV10 single point with density of states (46 atoms, 48 k-points, 504-point k-mesh for the density of states): 2.4 min on 16 vCPUs (AMD EPYC)."]}}